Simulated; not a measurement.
{"formula": "Ca2ThPuN4", "space_group": "P2/m", "property": "relaxed structure and formation energy", "method": {"name": "r²SCAN", "program": "dft", "known_error": "On compounds of Pa to Cm in our tests, with or without rVV10, it missed over 50 measured formation enthalpies by 0.07 to 0.08 eV per atom and 147 volumes by 2.2% on average."}, "notes": ["A learned potential took the relaxation's first steps, and DFT finished it. No distortion of lower symmetry was looked for, except any that an order of spins or orbitals brings, so the crystal may be unstable against one.", "The values with spin–orbit coupling rest on a further run, with no atom moved and the spins started along c. All the others leave it out. With Pa to Cm we haven't tested the coupling's effect on the formation energy against measurement, and it can differ much between functionals and between programs.", "The hull is built from a list of measured and predicted phases of these elements, in the same method. Most of those were relaxed by a learned potential and then loosely by DFT, which in a few left the potential's cell as it was.", "In our tests the cohesive energies of Th to Cm missed by up to 1 eV per atom.", "The density takes Pu's mass number as 244.", "A label such as Ca1 counts that element's sites, in the structure's order.", "Through its 6 N, Ca1 shares edges with 6 Ca, 4 Th and 2 Pu, and corners with 6 Pu. Through its 6 N, Ca2 shares edges with 6 Ca, 2 Th and 4 Pu, and corners with 6 Th. Through its 6 N, Th shares edges with 6 Ca, 2 Th and 4 Pu, and corners with 6 Ca. Through its 6 N, Pu shares edges with 6 Ca, 4 Th and 2 Pu, and corners with 6 Ca.", "The formation energy is relative to fcc Ca, fcc Th, distorted δ-Pu (not its usual form, antiferromagnetic in r²SCAN, unlike the real metal) and N₂ molecules.", "Our list of phases has no other structure of this formula, so none was compared.", "A partly filled 5f shell has several states in r²SCAN, and a calculation can end in one that is up to 0.1 eV per atom above the lowest, with another gap and another ranking of the magnetic orders.", "The moments on plutonium are the spins alone, without the orbital moment, which opposes the spin and is usually as large or larger. The real moments on plutonium, and their order, may be quite different, or they may vanish.", "Thorium and plutonium have no stable isotopes, so this crystal is radioactive.", "r²SCAN can choose the wrong magnetic order, or give one to a crystal that really has none."], "caution": "Some of these results are doubtful; see the notes after them.", "values": {"formation_energy_eV_per_atom": -1.525, "energy_above_hull_meV_per_atom": 20, "cohesive_energy_eV_per_atom": 5.59, "band_gap_eV": 0.81, "gap_is_direct": false, "least_direct_gap_eV": 0.87, "density_g_per_cm3": 7.95, "volume_Å3_per_atom": 15.99, "magnetic_order": "antiferromagnetic", "kind_of_order_is_decided_in_this_method": false, "net_moment_μB_per_formula_unit": 0.0, "formation_energy_with_spin_orbit_eV_per_atom": -1.549, "band_gap_with_spin_orbit_eV": 0.79, "dimensions_of_bonding": 3, "is_polar": false, "nearest_neighbours_Å": {"Pu–N": 2.39, "Th–N": 2.45, "Ca–N": 2.58}, "neighbours": {"Ca1": "6 N (2 at 2.62 and 4 at 2.65 Å) [CaN₆ octahedron, angles 85 to 95°]", "Ca2": "6 N (2 at 2.58 and 4 at 2.59 Å) [CaN₆ octahedron, angles 86 to 94°]", "Th": "6 N (4 at 2.45 and 2 at 2.48 Å), 6 Ca (2 at 3.54 and 4 at 3.55 Å), 4 Pu at 3.58 Å and 2 Th at 3.58 Å [ThN₆ octahedron, angles 84 to 96°]", "Pu": "6 N (4 at 2.39 and 2 at 2.43 Å), 6 Ca (2 at 3.54 and 4 at 3.55 Å), 4 Th at 3.58 Å and 2 Pu at 3.58 Å [PuN₆ octahedron, angles 83 to 97°]", "N1": "1 Pu at 2.43 Å, 2 Th at 2.45 Å and 3 Ca (2 at 2.59 and 1 at 2.62 Å)", "N2": "2 Pu at 2.39 Å, 1 Th at 2.48 Å and 3 Ca (1 at 2.58 and 2 at 2.65 Å)"}, "shortest_distances_of_other_pairs_Å": {"Ca–Ca": 3.58}, "lowest_mixture_of_other_formulas": [{"formula": "CaPuN2", "space_group": "R-3m", "share_of_atoms": 0.5, "formation_energy_eV_per_atom": -1.448, "structure_is_from": "Alexandria"}, {"formula": "CaThN2", "space_group": "I4_1/amd", "share_of_atoms": 0.5, "formation_energy_eV_per_atom": -1.642, "structure_is_from": "OQMD"}], "energy_above_that_mixture_meV_per_atom": 20}, "structure": {"cell": {"a": 6.119, "b": 3.583, "c": 6.205, "beta": 109.92}, "sites": [["Ca", "1a", 0, 0, 0], ["Ca", "1f", 0, 0.5, 0.5], ["Th", "1e", 0.5, 0.5, 0], ["Pu", "1g", 0.5, 0, 0.5], ["N", "2m", 0.2726, 0, 0.7542], ["N", "2n", 0.2816, 0.5, 0.271]], "relaxed_in": "r²SCAN", "before_relaxation": {"source": "a calculated one from the Alexandria database", "space_group": "P2/m", "cell": {"a": 6.129, "b": 3.588, "c": 6.212, "beta": 109.96}, "sites": [["Ca", "1a", 0, 0, 0], ["Ca", "1f", 0, 0.5, 0.5], ["Th", "1e", 0.5, 0.5, 0], ["Pu", "1g", 0.5, 0, 0.5], ["N", "2m", 0.2761, 0, 0.7513], ["N", "2n", 0.2838, 0.5, 0.2731]]}}, "notes_on_the_results": {"notes": ["The magnetic order is undecided, since the lowest states are too close to rank with confidence.", "The gap depends on the order: in r²SCAN and on the same k-points, another state, with a net moment of 4.0 μB per formula unit, has a gap that is 0.32 eV narrower.", "Its gap is called direct or indirect in the zone of the magnetic cell, which is twice as large as the crystal's primitive cell and folds its bands. r²SCAN puts the filled 5f levels of plutonium too high and the empty ones too low, so the real gap may be much wider than r²SCAN's."]}, "run_times": {"relaxation_and_ground_state": ["The learned potential PET-OMat, first guess at the structure, which DFT may not use (8 atoms): 11 s on 4 vCPUs (AMD EPYC).", "r²SCAN single point, 12 runs (spin-polarised): from 34 s (8 atoms, 96 k-points, light settings) to 2.0 min (8 atoms, 288 k-points) on 4 vCPUs (Intel Xeon), summing to 12 min.", "r²SCAN single point, 9 runs (spin-polarised): from 25 s (32 atoms, 24 k-points, light settings) to 78 s (32 atoms, 84 k-points) on 16 vCPUs (Intel Xeon), summing to 6.4 min.", "r²SCAN relaxation (8 atoms, 128 k-points, spin-polarised, 8 steps): 52 s on 16 vCPUs (Intel Xeon).", "r²SCAN single point with band energies, 3 runs (16 atoms, spin-polarised): from 20 s (48 k-points, bands at 11 k-points) to 2.6 min (168 k-points, bands at 161 k-points) on 16 vCPUs (Intel Xeon), summing to 3.9 min.", "r²SCAN+SOC single point with band energies (16 atoms, 48 k-points, bands at 11 k-points): 1.8 min on 16 vCPUs (Intel Xeon).", "Together these used 4.3 vCPU-hours."]}}